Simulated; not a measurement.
{"property": "capture of carriers at a defect's level", "host": "α-quartz SiO₂", "formula": "SiO2", "space_group": "P3_221", "defect": "Mg on a site of Si next to a vacancy of O", "symbol": "Mg_Si–v_O", "level": "(0/-1)", "method": "Every value is calculated by DFT, and not measured, in our plane-wave PAW DFT code. Each is under its method's name: the screened hybrid HSE06; DD-r²SCAN, which is r²SCAN with a share of 1/ε∞ = 0.417 of unscreened exact exchange; the middle-range hybrid HISS; or plain r²SCAN, whose gap is too narrow. The cell has 144 sites, on r²SCAN's lattice, with one mean-value k-point and smooth cutoffs centred on 510 eV (HSE06 and HISS) and 540 eV (DD-r²SCAN and r²SCAN). Each charge's start came from a search of many sites, shapes and spins in r²SCAN and HSE06, on an earlier build. HSE06 relaxed those starts. To find two states that a downhill path joins, one charge's structure is then given the other charge and relaxed. Each method relaxed both states at those spins, and followed each along the line through the minima, with closed shells kept unpolarised. Lower electronic states were searched for at both minima's structures, and not at the other points. The points take a looser SCF tolerance than the default, which moved a test's energy by under 0.2 meV. Where the carrier leaves its orbital on the defect, the difference of the two curves is extended as a straight line. Levels have Kumagai and Oba's correction (Phys. Rev. B 89, 195205), and count from that method's own band edges. The ions beyond the cell are added, as a second vibration that a point charge displaces, to the relaxation energies, Huang–Rhys factors, light, barriers and cross-sections. Cross-sections follow Alkauskas, Yan and Van de Walle (Phys. Rev. B 90, 075202), on each method's anharmonic curves. All take HSE06's electron–phonon coupling with the bands within 26 meV of the edge, uncorrected for the cell's charge, and a point charge's Sommerfeld factor at HSE06's harmonic mean mass. That analysis is by our own code. There is no spin–orbit coupling, dispersion term, vibrational entropy or narrowing of the gap by vibrations.", "lab_check": {"result": "This kind missed most of the marks that were set before it was compared with measurements. Only its levels passed. The figures are HSE06's, mostly for Si, Ge and GaN, and no gate oxide or silicon nitride was checked.", "levels": "Passed in HSE06 and DD-r²SCAN, and missed in the other two. 55 of 57 were found, and missed by 0.13 eV on average (10% of the gap), and by up to 0.67. DD-r²SCAN's missed by 0.13, HISS's by 0.18 and r²SCAN's by 0.28. Differences within a host missed by 0.14 eV, which is 90% of their mean size, though those over 0.2 eV had the right sign in 93% of pairs. The only three in oxides (Ga₂O₃ and ZnO) were all about 0.4 eV too shallow (34 to 71% of their depth). HSE06's gaps of GaN and AlN are 8% too narrow, and the other hybrids' 5 to 16% too wide. Oxides' gaps may be further off.", "relaxation_energies": "Missed. 20 were too large by 0.17 eV on average (53% of the measured mean), as an offset and not a factor, and the other hybrids' were larger still. In GaN about 0.07 eV of that comes from how the measured ones are defined. Changes within a host were good to 28%, and those over 0.1 eV had the right sign in 96% of pairs. Ten phonon energies were 37% too low, largely as they leave out the ions beyond the cell.", "light": "Missed. All 16 energies were too low, by 0.45 eV on average (17%; DD-r²SCAN's missed by 12% and HISS's by 11%) and by up to 1.3 in ZnO, though changes over 0.2 eV within a host all had the right sign. Ten widths in GaN were within 11% on average, but their order was unreliable.", "cross_sections": "Missed badly. 30 of 44 got a value. The 16 that release under three times their relaxation energy were off by a median factor of 10, and by up to 10⁵. The other 14 were off by a median factor of about 6,000, and by up to 10¹⁰ or more, nearly all too low, as were all 7 at attractive centres.", "barriers": "Missed. The cross-sections' own had a value for only 11, which missed by 0.02 eV on average, or as much as their size. Of the 16 classical barriers on the curves, 8 were under 0.1 eV, and the rest were 0.12 to 2.3 eV. So a high barrier or a small cross-section here doesn't show that the real capture is slow."}, "known_error": "A random sample, of 69 levels of 25 defects, was repeated in HSE06 in a cell about twice as large, at one k-point. In gaps over 2 eV the levels moved by 0.3% of the gap on average, the relaxation energies by 1.5% of their mean and the barriers by 5% of theirs. In narrower gaps those were 1.3%, 7% and 27%, the last mostly in a few cases. Cross-sections typically moved under twofold, but at worst by over 10⁵ (in Ge). By the later, fuller set of those repeats, about one in nine distances between the minima, and one in seven Huang–Rhys factors, moved by 10% or more. Searching 26 crossings in all coordinates changed their barriers by about 20% of their mean, and lowered 5 by over 0.1 eV. In a small cell, VASP's HSE06 repeated 172 sums of the two relaxation energies to 0.3% of their mean in the wider gaps, and to 0.5% in the narrower. In one more it ended in another electronic state, and was 55% higher. A barrier that rests on an extended curve is rough. Searching 61 defects again, with three times the random moves, found a lower state at 7 of their 183 stable charges (4%).", "definitions": "Q is the mass-weighted distance along the straight line from the higher charge's minimum (x = 0) to the lower's (x = 1). A charge's relaxation energy is its energy at the other's structure above its own minimum. Its phonon energy is from the cell's curvature along Q about that minimum, and its Huang–Rhys factor counts the phonons in its relaxation. A barrier on the curves is the least classical energy at which the two states meet, with the carrier at its band's edge. Tunnelling or a crossing off the line can make a real activation energy far lower, and a repulsive centre's field adds to it. Marcus's is (released − λ)²/4λ, for the mean relaxation energy λ, where the two are within twofold. A capture is inverted if it releases more than the final charge's relaxation energy. Light's energies are vertical ones, between the level and that band's edge. They're given where they lie in the gap and both charges keep the carrier on the defect, and don't show that it glows. A width is at half height, for a Gaussian. It takes one vibration along the line for all those in the cell, and so is narrower than they would give wherever soft and stiff ones both take part. A cross-section is for direct capture by many phonons alone, into one final structure, and is the coefficient over √(3kT/m), with the density-of-states mass. It leaves out capture through excited or hydrogen-like states, other vibrations, Auger capture and light, so a real one can be far larger. The carrier is taken to be in its band, though many oxides trap holes by themselves. A host's atom between the sites, with an empty site beside it, has sometimes just swung aside by about 1 Å, with its bonds whole. A small v is a vacancy.", "notes_with_values_in_HSE06_unless_they_name_another_method": ["Some of these results are doubtful; see the notes after them."], "band_gap_eV": {"HSE06": 7.82, "DD-r²SCAN": 10.58, "HISS": 8.97, "r²SCAN": 6.61}, "level_above_valence_band_eV": {"HSE06": 5.5, "DD-r²SCAN": 7.17, "HISS": 6.25, "r²SCAN": 4.55}, "distance_between_the_minima_u½Å": {"HSE06": 10.46, "DD-r²SCAN": 11.05, "HISS": 10.9, "r²SCAN": 10.36}, "longest_move_of_an_atom_Å": {"HSE06": 1.02, "DD-r²SCAN": 1.0, "HISS": 1.01, "r²SCAN": 1.02}, "part_of_each_relaxation_energy_from_ions_beyond_the_cell_eV": 0.33, "states": [{"charge": 0, "net_spin_μB": 0, "structure_in_HSE06": "One Si lies between the sites, with 4 O at 1.58 to 1.82 Å. One Mg lies on a 4-fold site of Si, with 3 O at 1.82 to 1.84 Å. A 2-fold site of O is empty, 3.05 Å from the Si and 1.81 Å from the Mg. A 4-fold site of Si is empty, 1.43 Å from the Si and 3.26 Å from the Mg. The two empty sites are 1.62 Å apart. Those two atoms are 4.66 Å apart.", "relaxation_energy_eV": {"HSE06": 2.93, "DD-r²SCAN": 3.15, "HISS": 3.12, "r²SCAN": 2.81}, "phonon_energy_meV": {"HSE06": 32, "DD-r²SCAN": 33, "HISS": 32, "r²SCAN": 31}, "Huang_Rhys_factor": {"HSE06": 85.0, "DD-r²SCAN": 88.0, "HISS": 89.0, "r²SCAN": 82.0}}, {"charge": -1, "net_spin_μB": 1, "structure_in_HSE06": "One Mg lies on a 4-fold site of Si, with 3 O at 1.83 to 1.86 Å. A 2-fold site of O is empty, 1.72 Å from the Mg.", "relaxation_is_a_rough_one_from_an_extended_curve_in": "HSE06, DD-r²SCAN, HISS and r²SCAN", "relaxation_energy_eV": {"HSE06": 3.54, "DD-r²SCAN": 4.35, "HISS": 4.19, "r²SCAN": 3.35}, "phonon_energy_meV": {"HSE06": 18, "DD-r²SCAN": 17, "HISS": 17, "r²SCAN": 18}, "Huang_Rhys_factor": {"HSE06": 190.0, "DD-r²SCAN": 240.0, "HISS": 230.0, "r²SCAN": 170.0}}], "electron_capture": {"reaction": "Mg_Si–v_O(0) + e⁻ → Mg_Si–v_O(-1)", "centre": "neutral", "energy_released_eV": {"HSE06": 2.33, "DD-r²SCAN": 3.41, "HISS": 2.72, "r²SCAN": 2.06}, "barrier_rests_on_an_extended_curve_in": "HSE06, DD-r²SCAN, HISS and r²SCAN", "Marcus's_barrier_eV": {"HSE06": 0.06, "DD-r²SCAN": 0.01, "HISS": 0.06, "r²SCAN": 0.08}, "absorbed_light_that_frees_the_carrier_eV": {"HSE06": 5.26, "DD-r²SCAN": 6.56, "HISS": 5.84, "r²SCAN": 4.87}, "direct_multiphonon_cross_section_at_300_K_cm²": {"HSE06": 6.1e-18, "DD-r²SCAN": 4.7e-16, "HISS": 2.4e-18, "r²SCAN": 1e-18}, "its_range_among_the_hybrids_in_decades": 2.3, "in_HSE06": {"coupling_eV_per_u½Å": 0.01, "coupling_taken_at": "Mg_Si–v_O(-1)", "Sommerfeld_factor_at_300_K": 1.0, "coefficient_at_300_K_cm³_per_s": 1e-10, "cross_section_cm²": {"150 K": 6.6e-20, "450 K": 4e-17}, "its_activation_energy_near_300_K_eV": 0.14}}, "hole_capture": {"reaction": "Mg_Si–v_O(-1) + h⁺ → Mg_Si–v_O(0)", "centre": "attractive", "energy_released_eV": {"HSE06": 5.5, "DD-r²SCAN": 7.17, "HISS": 6.25, "r²SCAN": 4.55}, "barrier_on_the_curves_eV": {"HSE06": "not found, as the level stops moving", "DD-r²SCAN": "not found, as the level stops moving", "HISS": "not found, as the level stops moving", "r²SCAN": "not found, as the level stops moving"}, "Marcus's_barrier_eV": {"HSE06": 0.39, "DD-r²SCAN": 0.78, "HISS": 0.46, "r²SCAN": 0.18}, "emitted_light_eV": {"HSE06": 2.56, "DD-r²SCAN": 4.02, "HISS": 3.13, "r²SCAN": 1.74}, "its_width_at_0_K_eV": {"HSE06": 0.53, "DD-r²SCAN": 0.53, "HISS": 0.54, "r²SCAN": 0.53}, "no_cross_section": "The curves give none."}, "agreement_between_methods": {"the_level_lies": {"in the gap's upper half": "HSE06, DD-r²SCAN, HISS and r²SCAN"}, "the_electron's_capture_is": {"not inverted": "HSE06, DD-r²SCAN, HISS and r²SCAN"}, "the_hole's_capture_is": {"inverted": "HSE06, DD-r²SCAN, HISS and r²SCAN"}, "range_of_λ_among_the_hybrids_as_percent_of_its_mean": 14}, "atoms_in_HSE06": {"orbital_that_takes_the_carrier": "By Löwdin's projections at x = 0.44 and one k-point, which can make like atoms differ, it has 57% on Si1 (mostly s), 10% on O4 (mostly p), 7% on O2 (mostly p) and 6% on O1 (mostly p), and 1% on the half of the atoms that is furthest from the defect.", "bonds_and_near_distances_that_change_most_Å_from_0_to_-1": ["Si1–O4 1.815 → 3.004", "Si1–Mg1 4.661 → 4.009", "O4–Si3 1.789 → 1.616", "O4–Si2 1.768 → 1.610", "Si1–O2 1.580 → 1.625", "O1–Si1 1.577 → 1.621", "Si4–O8 1.648 → 1.605"], "shortest_distances_between_a_vacancy's_neighbours_Å": ["Si–Mg 4.66 → 4.01 (3.06 in the perfect crystal)"], "columns": "atom | place at x = 0, in Å from the defect's middle | move to x = 1, in Å | moments at x = 0 and 1, in μB | Bader charges likewise", "nearest_atoms": ["Si1 | -1.30 1.18 -1.45 | 0.19 -0.29 0.47 | 0.00 0.59 | 3.32 2.54", "Mg1 | 1.20 -1.62 1.32 | -0.05 0.10 -0.03 | 0.00 0.00 | 1.75 1.75", "O1 | -1.66 -0.36 -1.51 | 0.41 -0.37 0.48 | 0.00 0.07 | -1.66 -1.67", "O2 | -1.66 1.80 -0.04 | 0.69 -0.44 0.61 | 0.00 0.08 | -1.68 -1.68", "O3 | 0.23 1.37 -1.88 | 0.06 -0.14 0.11 | 0.00 0.07 | -1.67 -1.68", "O4 | -2.21 2.16 -2.67 | -0.30 0.23 -0.50 | 0.00 0.05 | -1.70 -1.69", "O5 | -0.03 -1.92 2.63 | 0.03 0.00 0.04 | 0.00 0.00 | -1.67 -1.66", "O6 | 2.84 -1.14 2.00 | -0.04 0.25 -0.13 | 0.00 0.00 | -1.66 -1.66", "O7 | 1.12 -2.47 -0.30 | -0.06 -0.10 0.09 | 0.00 0.00 | -1.66 -1.66", "Si2 | -3.88 2.56 -2.25 | -0.04 0.02 -0.17 | 0.00 0.03 | 3.33 3.35", "Si3 | -1.37 2.80 -4.12 | -0.06 0.10 -0.15 | 0.00 0.01 | 3.33 3.35", "O8 | -4.73 2.87 -3.56 | -0.23 0.25 0.04 | 0.00 0.00 | -1.67 -1.68", "Si4 | -6.25 2.74 -4.18 | -0.14 0.08 0.01 | 0.00 0.00 | 3.35 3.35"]}, "curves_in_HSE06": {"columns": "x | Q in u½Å | the cell's energy in eV above its own minimum, of Mg_Si–v_O(0) | of Mg_Si–v_O(-1). Brackets mark a point that the curve leaves out, as one charge's electrons are changing their state there or before it, and a dash one that wasn't obtained.", "points": ["-0.34 | -3.51 | 2.671 | (5.270)", "-0.27 | -2.81 | 1.457 | (4.070)", "-0.19 | -2.03 | 0.640 | (3.259)", "-0.13 | -1.38 | 0.256 | (2.871)", "0.00 | 0.00 | 0.000 | (2.547)", "0.11 | 1.16 | 0.112 | (2.426)", "0.22 | 2.32 | 0.365 | 2.098", "0.33 | 3.49 | 0.678 | 1.608", "0.44 | 4.65 | 1.008 | 1.129", "0.56 | 5.81 | 1.335 | 0.726", "0.67 | 6.98 | 1.650 | 0.413", "0.78 | 8.14 | 1.959 | 0.186", "0.89 | 9.30 | 2.271 | 0.048", "1.00 | 10.46 | 2.601 | 0.000", "1.19 | 12.47 | 3.260 | 0.155", "1.37 | 14.37 | 4.067 | 0.622", "1.55 | 16.21 | 5.088 | 1.420", "1.73 | 18.08 | 6.427 | 2.617"]}, "host_crystal": {"primitive_cell_Å": ["4.9192 0.0000 0.0000", "-2.4596 4.2602 0.0000", "0.0000 0.0000 5.4160"], "supercell_matrix": [[-2, 1, 0], [-2, -3, 0], [2, 1, 2]], "nearest_image_Å": 13, "means_over_directions_in_r²SCAN": {"optical_permittivity": 2.4, "static_permittivity": 4.5, "mean_longitudinal_optical_phonon_meV": 124}, "masses_of_one_band_and_valley_in_HSE06": {"electron": {"density_of_states": 0.49, "harmonic_mean": 0.49}, "hole": {"density_of_states": 4.2, "harmonic_mean": 3.0}}}, "notes_on_the_results": {"notes_with_values_in_HSE06_unless_they_name_another_method": ["This Mg_Si–v_O(-1) lies 0.54 eV above the lowest that was found at that charge, and so is metastable. The level between the two charges' lowest states is at 4.96 eV from the valence band's edge.", "In HSE06, DD-r²SCAN, HISS and r²SCAN the level stops moving along the line before it reaches the valence band. An excited state, which an extended curve may follow, or other motions could still take it there, so this doesn't show that holes are captured slowly.", "In HSE06, DD-r²SCAN, HISS and r²SCAN an atom moves by over 0.6 Å, so one straight vibration describes the change only roughly.", "A level that involves a strongly relaxed state can depend on the cell. "]}, "run_times": ["HSE06 relaxation and search for lower electronic states in our DFT code, 4 runs (143 atoms): 18 to 24 s each on one H100.", "HSE06 in our DFT code: both charges' relaxations, the points of both curves, and the searches for lower electronic states (143 atoms): 149 s on one H100.", "HSE06 relaxation of the perfect supercell, and band edges in the primitive cell, in our DFT code (144 atoms): 15 s on one H200.", "HSE06 electron–phonon couplings with the band edges in our DFT code (143 atoms): 111 s on one H100.", "DD-r²SCAN in our DFT code: both charges' relaxations, the points of both curves, and the searches for lower electronic states (143 atoms): 210 s on one H100.", "DD-r²SCAN relaxation of the perfect supercell, and band edges in the primitive cell, in our DFT code (144 atoms): 14 s on one H200.", "HISS in our DFT code: both charges' relaxations, the points of both curves, and the searches for lower electronic states (143 atoms): 191 s on one H100.", "HISS relaxation of the perfect supercell, and band edges in the primitive cell, in our DFT code (144 atoms): 24 s on one H200.", "r²SCAN in our DFT code: both charges' relaxations, the points of both curves, and the searches for lower electronic states (143 atoms): 741 s on 32 vCPUs (AMD EPYC 9755).", "r²SCAN relaxation of the perfect supercell, and band edges in the primitive cell, in our DFT code (144 atoms): 10 s on 32 vCPUs (AMD EPYC)."]}